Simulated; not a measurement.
{"formula": "Ca2InSn2", "space_group": "P4/mbm", "property": "electric field gradients and quadrupole couplings", "method": {"name": "r²SCAN", "program": "dft", "known_error": "In our tests on 74 crystals, 83 quadrupole couplings of various elements lay typically 10% from the measured ones, and within 25% four times in five, though small ones can be far off."}, "notes": ["The gradients are for atoms at rest. Vzz is the tensor's principal value of largest size. A coupling is the size of eQVzz/h, for the isotope's tabulated quadrupole moment Q (Stone, IAEA, INDC(NDS)-0833, 2021).", "Spin–orbit coupling is left out, which can move the gradients at and beside In and Sn. In our tests it moved some heavy elements' by next to nothing, and Bi's in Bi₂Se₃ by over half."], "caution": "Some of these results are doubtful; see the notes after them.", "values": {"sites": {"Ca": {"Vzz_1e21_V_per_m2": 1.33, "asymmetry": 0.68, "isotope": "43Ca", "quadrupole_coupling_size_MHz": 1.32, "highest_NQR_line_MHz": 0.268}, "In": {"Vzz_1e21_V_per_m2": -2.64, "asymmetry": 0.0, "Vzz_axis": "along c", "isotope": "115In", "quadrupole_coupling_size_MHz": 49.3, "highest_NQR_line_MHz": 8.21}, "Sn": {"Vzz_1e21_V_per_m2": -23.8, "asymmetry": 0.1}}}, "structure": {"cell": {"a": 7.744, "c": 4.783}, "sites": [["Ca", "4g", 0.171, 0.671, 0], ["In", "2b", 0, 0, 0.5], ["Sn", "4h", 0.3682, 0.8682, 0.5]], "relaxed_in": "r²SCAN", "starting_structure": "a calculated one from the Alexandria database"}, "ground_state": {"method": "r²SCAN", "program": "dft", "energy_above_hull_meV_per_atom": 54, "magnetic_order": "none"}, "notes_on_the_results": {"notes": ["At In, a coarser mesh of k-points changes the gradient by 7%.", "By Löwdin's projections, In's p orbital along the axis of Vzz holds 0.89 electrons, and the two across it 0.67 each on average. These counts move charge from anions to cations, so they compare only between sites with like neighbours, and to about 0.03 electron. In our tests such counts followed large changes of a gradient, but not always those of about 10%.", "At Ca and Sn, a coarser mesh of k-points may change the gradient by up to a quarter, or by 0.04 × 10²¹ V/m² where it is small.", "The remaining notes are on the crystal's structure and ground state.", "Another structure of this formula, one from Alexandria in space group P4/mnc, lies 12 meV per atom below the crystal."]}, "run_times": {"this_property": ["r²SCAN single point with electric field gradients, 2 runs (10 atoms): 11 s (648 k-points) and 16 s (1,408 k-points) on 16 vCPUs (AMD EPYC).", "r²SCAN single point (10 atoms, 300 k-points): 27 s on 4 vCPUs (AMD EPYC).", "Together these used 9.0 vCPU-minutes."]}}